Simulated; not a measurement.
{"formula": "ZnTi9S16", "space_group": "Pc", "property": "band gap", "method": {"name": "HSE06, without phonons or spin–orbit coupling", "program": "dft", "known_error": "In our tests on 44 magnetic insulators of 3d metals, HSE06 missed the measured gap, mostly an edge of absorption, by 0.7 eV on average, and was usually too wide."}, "notes": ["HSE06 can hold up moments and open a false gap in a compound that is really a metal, as many with one d electron or a mixed valence are.", "The remaining notes are on the crystal's structure and ground state.", "Without a U, r²SCAN can turn an insulating sulfide or selenide with moments into a metal, as r²SCAN did GaV₄S₈ in our tests, though most such metals had no gap in HSE06 either."], "caution": "Some of these results are doubtful; see the notes after them.", "values": {"band_gap_eV": 0.68, "gap_type": null, "least_direct_gap_eV": null, "sizes_of_the_largest_moments_within_atomic_spheres_μB": {"Ti": 0.7}}, "structure": {"cell": {"a": 7.035, "b": 13.964, "c": 12.034, "beta": 124.98}, "sites": [["Zn", "2a", -0.0066, 0.1247, -0.0048], ["Ti", "2a", 0.146, 0.3802, 0.8789], ["Ti", "2a", 0.1524, 0.1312, 0.3841], ["Ti", "2a", 0.6097, 0.3793, 0.8714], ["Ti", "2a", 0.6115, 0.0111, 0.6157], ["Ti", "2a", 0.6107, 0.2509, 0.616], ["Ti", "2a", 0.6169, 0.1312, 0.3802], ["Ti", "2a", 0.6228, 0.2595, 0.1202], ["Ti", "2a", 0.62, 0.497, 0.6228], ["Ti", "2a", 0.6288, 0.3781, 0.3786], ["S", "2a", 0.3666, 0.2569, 0.3682], ["S", "2a", 0.3683, 0.4949, 0.3709], ["S", "2a", 0.3736, 0.3771, 0.1249], ["S", "2a", 0.3753, 0.0062, 0.375], ["S", "2a", 0.3773, 0.255, 0.8777], ["S", "2a", 0.38, 0.1275, 0.6267], ["S", "2a", 0.3801, 0.3767, 0.626], ["S", "2a", 0.3927, 0.126, 0.1286], ["S", "2a", 0.8624, 0.1256, 0.1308], ["S", "2a", 0.8592, 0.3788, 0.1186], ["S", "2a", 0.8621, 0.1283, 0.622], ["S", "2a", 0.8697, 0.0119, 0.3675], ["S", "2a", 0.8706, 0.2619, 0.8673], ["S", "2a", 0.8678, 0.2526, 0.3721], ["S", "2a", 0.8718, 0.5003, 0.3737], ["S", "2a", 0.8754, 0.3751, 0.6258]], "relaxed_in": "r²SCAN", "starting_structure": "a calculated one from the Materials Project"}, "ground_state": {"method": "r²SCAN", "program": "dft", "energy_above_hull_meV_per_atom": 8, "band_gap_eV": 0.0, "magnetic_order": "antiferromagnetic"}, "notes_on_the_results": {"notes": ["Whether the gap is direct is left open, since the calculated cell, of 104 atoms, is nearly 8 copies of a smaller one, whose bands it folds together.", "HSE06's run for the gap ends with other moments than the ground state's: the moment on one Ti goes from 0.09 to 0.70 μB.", "The structure was relaxed as a metal's, since r²SCAN leaves it no gap.", "The remaining notes are on the crystal's structure and ground state.", "DFT often gives a metal weak moments that the real one lacks, so this one's may not be real."]}, "run_times": {"this_property": ["HSE06 single point with band energies, 2 runs (104 atoms, 4 k-points, bands at 3 k-points, spin-polarised): 14 min each on 32 vCPUs (Intel Xeon).", "PBEsol+U single point, 2 runs (104 atoms, 2 k-points, spin-polarised): 31 to 39 s each on 16 vCPUs (Intel Xeon).", "PBEsol+U search for the lowest filling of the orbitals (104 atoms, 2 k-points, spin-polarised, light settings): 20 min on 16 vCPUs (Intel Xeon).", "Together these used 21 vCPU-hours."]}}